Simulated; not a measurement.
{"material": "KTa₀.₂₅Nb₀.₇₅O₃/KTa₀.₅Sb₀.₅O₃ on KTa₀.₅Sb₀.₅O₃(001)", "family": "junctions of perovskite oxides", "design": {"substrate": "KTa0.5Sb0.5O3", "face": "001", "first": "KTa0.25Nb0.75O3", "second": "KTa0.5Sb0.5O3"}, "junction": "KTa₀.₂₅Nb₀.₇₅O₃/KTa₀.₅Sb₀.₅O₃ on KTa₀.₅Sb₀.₅O₃(001)", "structure": "perovskite", "substrate": "KTa₀.₅Sb₀.₅O₃", "face": "(001)", "method": {"program": "dft", "version": "0.2.0 for most permittivities and relaxations of superlattices", "settings": "PAW at 520 eV. Each layer is relaxed in r²SCAN as a strained bulk crystal. Its band edges are those of a dielectric-dependent hybrid, which is PBE0 with its share of exact exchange set once to the inverse of the layer's electronic permittivity in r²SCAN. r²SCAN adds the shifts from a finer k-mesh and from spin–orbit coupling. The potentials at the atoms of an r²SCAN superlattice line up the two layers, whose middles are held while the interfaces relax, and the barriers are the mean of its two interfaces'."}, "check_against_measurements": {"summary": "The barrier for holes was compared with five measured junctions (Schafranek et al., 2011; Treske et al., 2015; Baniecki et al., 2017; Kim et al., 2019; Hoffmann et al., 2026), which are too few for a verdict. Two of the five are photoemission values that their authors think 0.3 and 0.4 eV too small, and two more junctions were left out since laboratories disagree. Its mean error was 0.58 eV in a value, more than the measured values' mean size of 0.34 eV, and 0.43 eV in a change between two junctions, which beats predicting no change (0.73 eV) only through one of the five. Two barriers calculated as 1.1 eV were measured as 0.16 and 0.30 eV, and one calculated as −0.54 eV as 0.15 eV. HSE06, which hadn't been chosen beforehand, did better on the same five, with 0.37 eV in a value and 0.16 eV in a change. The barrier for electrons did worse than predicting no change, with a mean error of 1.2 eV on six junctions, whose values were derived from valence offsets and gaps, or from tunnelling fits that their authors call underestimates (Kim et al., 2017 and 2019; Cho et al., 2021). Alloys and the gaps are unchecked.", "properties": {"barrier for holes": {"bar": "missed, with too few cases, an error in a change of 0.43 eV, against a bar of 0.35 and 0.73 for predicting no change, and an error in a value of 0.58 eV, against a bar of 0.17", "least_change_taken_as_resolved": "0.75 eV"}}, "failed": {"barrier for electrons": "an error in a change of 0.83 eV, against a bar of 0.13 and 0.27 for predicting no change"}}, "warnings": "An alloy is one small ordered cell, the interfaces are undoped, and the atoms don't vibrate. Whether a layer could be grown, or would relax its strain, separate or take another structure, is untested. Each bulk layer keeps a centre of inversion, so a ferroelectric is calculated unpolarised. The superlattice's free planes can polarise. In five junctions with a titanate, barring their moves in the plane changed the r²SCAN line-up by up to 0.05 eV. Relaxed in the DFT code's r²SCAN, eleven alloys' lattice constants lay from 0.1% below to 0.8% above the interpolated ones, so an alloy's strains can be out by that much. Two B cations in equal amounts are in rock-salt order, whose gap may be far from a random alloy's. The layers share an AO plane at one interface and a BO₂ plane at the other, and the barriers are the mean of the two. Those planes leave no charge even where the cations' valences differ, so any electron gas is left out.", "definitions": "The barrier for electrons is the second layer's conduction edge less the first's, and that for holes is the first's valence edge less the second's. Of the four methods, the last is the result, and the only one that the check against measurements speaks of. The substrate only sets the lattice in the plane. Strain is positive under tension, against a lattice that in an alloy is interpolated linearly between calculated ones.", "barriers_from_the_first_layer_into_the_second_eV": {"r²SCAN": {"electrons": 1.255, "holes": 0.07}, "HSE06": {"electrons": 1.359, "holes": 0.157}, "dielectric-dependent hybrid": {"electrons": 1.501, "holes": 0.494}, "that hybrid with spin–orbit coupling": {"electrons": 1.512, "holes": 0.497}}, "calculated_alignment": "straddling (type I)", "layers": [{"material": "KTa₀.₂₅Nb₀.₇₅O₃", "is_an_ordered_model_of_an_alloy": true, "strains_along_the_cell_vectors_in_the_plane_percent": [-0.42, -0.42], "principal_strains_in_the_plane_percent": [-0.42, -0.42], "strain_along_the_growth_percent": 0.17, "mean_bonds_A": {"Ta–O": 1.991, "Nb–O": 1.993}, "mean_B_O_B_angles_degrees": {"in the plane": 180.0, "across the plane": 180.0}, "electronic_permittivity_r2scan": 5.5, "share_of_exact_exchange": 0.182, "orbitals_of_the_edges_r2scan": {"valence": {"O 2p": 1.0}, "conduction": {"Ta 5d": 0.014, "Nb 4d": 0.985}}, "gap_eV": {"r²SCAN": 2.008, "HSE06": 2.896, "dielectric-dependent hybrid": 3.066, "that hybrid with spin–orbit coupling": 3.042}, "structure_before_relaxing_A": {"symbols": ["O", "O", "O", "O", "O", "O", "O", "O", "O", "O", "O", "O", "Ta", "Nb", "Nb", "Nb", "K", "K", "K", "K"], "cell": [[5.625, 0.0, 0.0], [0.0, 5.625, 0.0], [0.0, 0.0, 8.009434]], "positions": [[1.265625, 1.546875, -0.200233], [4.078125, 1.265625, 0.200233], [1.546875, 4.359375, -0.200233], [4.359375, 4.078125, 0.200233], [0.281254, 0.0, 2.002359], [2.531246, 2.8125, 2.002359], [1.265625, 1.546875, 4.20495], [4.078125, 1.265625, 3.804484], [1.546875, 4.359375, 4.20495], [4.359375, 4.078125, 3.804484], [-0.281254, 0.0, 6.007076], [3.093754, 2.8125, 6.007076], [0.0, 0.0, 0.0], [2.8125, 2.8125, 0.0], [0.0, 0.0, 4.004717], [2.8125, 2.8125, 4.004717], [2.8125, 0.0, 2.002359], [0.0, 2.8125, 2.002359], [2.8125, 0.0, 6.007076], [0.0, 2.8125, 6.007076]]}, "structure_after_relaxing_A": {"symbols": ["O", "O", "O", "O", "O", "O", "O", "O", "O", "O", "O", "O", "Ta", "Nb", "Nb", "Nb", "K", "K", "K", "K"], "cell": [[5.625, 0.0, 0.0], [0.0, 5.625, 0.0], [-4.8e-05, -8.5e-05, 8.002595]], "positions": [[1.405378, 1.405368, 8.002586], [4.219554, 1.405424, 5e-06], [1.405398, 4.219491, 8.00259], [4.219573, 4.219547, 9e-06], [-1.9e-05, -4.3e-05, 1.998449], [2.812452, 2.812444, 2.00109], [1.405954, 1.405967, 4.001292], [4.219001, 1.405924, 4.001291], [1.40595, 4.218991, 4.001304], [4.218998, 4.218948, 4.001303], [5.62497, -4.2e-05, 6.004146], [2.8125, 2.812471, 6.001505], [0.0, 0.0, -0.0], [2.8125, 2.8125, -0.0], [-2.4e-05, -4.2e-05, 4.001298], [2.812476, 2.812458, 4.001298], [2.812471, -6.2e-05, 2.003572], [-2.4e-05, 2.812431, 2.003599], [2.812481, -2.3e-05, 5.999023], [-2.4e-05, 2.812484, 5.998996]]}}, {"material": "KTa₀.₅Sb₀.₅O₃", "is_an_ordered_model_of_an_alloy": true, "strains_along_the_cell_vectors_in_the_plane_percent": [0.0, 0.0], "principal_strains_in_the_plane_percent": [0.0, 0.0], "strain_along_the_growth_percent": -0.12, "mean_bonds_A": {"Ta–O": 1.987, "Sb–O": 1.988}, "mean_B_O_B_angles_degrees": {"in the plane": 180.0, "across the plane": 180.0}, "electronic_permittivity_r2scan": 4.19, "share_of_exact_exchange": 0.239, "orbitals_of_the_edges_r2scan": {"valence": {"O 2p": 1.0}, "conduction": {"O 2s": 0.203, "O 2p": 0.144, "Ta 6s": 0.008, "Ta 5d": 0.267, "Sb 5s": 0.375}}, "gap_eV": {"r²SCAN": 3.333, "HSE06": 4.412, "dielectric-dependent hybrid": 5.061, "that hybrid with spin–orbit coupling": 5.05}, "structure_before_relaxing_A": {"symbols": ["O", "O", "O", "O", "O", "O", "O", "O", "O", "O", "O", "O", "Ta", "Sb", "Sb", "Ta", "K", "K", "K", "K"], "cell": [[5.625, 0.0, 0.0], [0.0, 5.625, 0.0], [0.0, 0.0, 7.954]], "positions": [[1.265625, 1.546875, -0.198874], [4.078125, 1.265625, 0.198874], [1.546875, 4.359375, -0.198874], [4.359375, 4.078125, 0.198874], [0.281216, 0.0, 1.9885], [2.531284, 2.8125, 1.9885], [1.265625, 1.546875, 4.175874], [4.078125, 1.265625, 3.778126], [1.546875, 4.359375, 4.175874], [4.359375, 4.078125, 3.778126], [-0.281216, 0.0, 5.9655], [3.093716, 2.8125, 5.9655], [0.0, 0.0, 0.0], [2.8125, 2.8125, 0.0], [0.0, 0.0, 3.977], [2.8125, 2.8125, 3.977], [2.8125, 0.0, 1.9885], [0.0, 2.8125, 1.9885], [2.8125, 0.0, 5.9655], [0.0, 2.8125, 5.9655]]}, "structure_after_relaxing_A": {"symbols": ["O", "O", "O", "O", "O", "O", "O", "O", "O", "O", "O", "O", "Ta", "Sb", "Sb", "Ta", "K", "K", "K", "K"], "cell": [[5.625, 0.0, 0.0], [0.0, 5.625, 0.0], [-0.0003, 0.0, 7.944344]], "positions": [[1.405526, 1.405809, 7.944181], [4.219233, 1.405942, 0.000188], [1.405467, 4.219058, 7.944156], [4.219174, 4.219191, 0.000163], [5.2e-05, -0.000114, 1.985695], [2.812298, 2.812386, 1.986477], [1.406583, 1.406558, 3.97236], [4.218176, 1.406691, 3.972009], [1.406524, 4.218309, 3.972334], [4.218117, 4.218442, 3.971984], [5.624648, 0.000114, 5.958649], [2.812402, 2.812614, 5.957867], [0.0, -0.0, -0.0], [2.8125, 2.8125, 0.0], [-0.00015, -0.0, 3.972172], [2.81235, 2.8125, 3.972172], [2.812256, 0.000111, 1.985956], [9.4e-05, 2.812611, 1.986216], [2.812444, -0.000111, 5.958388], [-0.000394, 2.812389, 5.958128]]}}], "superlattice": {"thicknesses_A": {"KTa₀.₂₅Nb₀.₇₅O₃": 22.0, "KTa₀.₅Sb₀.₅O₃": 25.8}, "atoms_held": [1, 3, 6, 8, 11, 14, 17, 20, 23, 26, 29, 31, 34, 36, 39, 42, 45, 48, 51, 53, 56, 59, 63, 66, 70, 73, 76, 79, 82, 85, 89, 92, 95, 98, 102, 105, 108, 111, 115, 118], "structure_before_relaxing_A": {"symbols": ["O", "O", "O", "O", "O", "O", "O", "O", "O", "O", "O", "O", "O", "O", "O", "O", "O", "O", "O", "O", "O", "O", "O", "O", "O", "O", "O", "O", "O", "O", "O", "O", "O", "Ta", "Ta", "Ta", "Nb", "Nb", "Nb", "Nb", "Nb", "Nb", "Nb", "Nb", "K", "K", "K", "K", "K", "K", "K", "K", "K", "K", "K", "O", "O", "O", "O", "O", "O", "O", "O", "O", "O", "O", "O", "O", "O", "O", "O", "O", "O", "O", "O", "O", "O", "O", "O", "O", "O", "O", "O", "O", "O", "O", "O", "O", "O", "O", "O", "O", "O", "O", "Ta", "Ta", "Ta", "Sb", "Sb", "Sb", "Sb", "Sb", "Sb", "Sb", "Ta", "Ta", "Ta", "K", "K", "K", "K", "K", "K", "K", "K", "K", "K", "K", "K", "K"], "cell": [[5.625, 0.0, 0.0], [0.0, 5.625, 0.0], [-0.001107, -0.000234, 47.826254]], "positions": [[1.404319, 1.405219, 47.826245], [1.405378, 1.405368, 8.002586], [1.40533, 1.405283, 16.005181], [4.219506, 1.405339, 8.0026], [4.219458, 1.405254, 16.005195], [1.404339, 4.219342, 47.826249], [1.405398, 4.219491, 8.00259], [1.40535, 4.219406, 16.005185], [4.219525, 4.219462, 8.002604], [4.219477, 4.219377, 16.005199], [-1.9e-05, 5.624957, 1.998449], [-6.7e-05, 5.624872, 10.001044], [-0.000115, 5.624787, 18.003639], [2.812452, 2.812444, 2.00109], [2.812404, 2.812359, 10.003685], [2.812356, 2.812274, 18.00628], [1.405954, 1.405967, 4.001292], [1.405906, 1.405882, 12.003887], [1.405858, 1.405797, 20.006482], [4.219001, 1.405924, 4.001291], [4.218953, 1.405839, 12.003886], [4.218905, 1.405754, 20.006481], [1.40595, 4.218991, 4.001304], [1.405902, 4.218906, 12.003899], [1.405854, 4.218821, 20.006494], [4.218998, 4.218948, 4.001303], [4.21895, 4.218863, 12.003898], [4.218902, 4.218778, 20.006493], [-3e-05, 5.624958, 6.004146], [-7.8e-05, 5.624873, 14.006741], [2.8125, 2.812471, 6.001505], [2.812452, 2.812386, 14.0041], [2.812404, 2.812301, 22.006695], [0.0, -0.0, -0.0], [-4.8e-05, 5.624915, 8.002595], [-9.6e-05, 5.62483, 16.00519], [2.812452, 2.812415, 8.002595], [2.812404, 2.81233, 16.00519], [-2.4e-05, 5.624958, 4.001298], [-7.2e-05, 5.624873, 12.003893], [-0.00012, 5.624788, 20.006488], [2.812476, 2.812458, 4.001298], [2.812428, 2.812373, 12.003893], [2.81238, 2.812288, 20.006488], [2.812471, 5.624938, 2.003572], [2.812423, 5.624853, 10.006167], [2.812375, 5.624768, 18.008762], [-2.4e-05, 2.812431, 2.003599], [-7.2e-05, 2.812346, 10.006194], [-0.00012, 2.812261, 18.008789], [2.812481, -2.3e-05, 5.999023], [2.812433, 5.624892, 14.001618], [-2.4e-05, 2.812484, 5.998996], [-7.2e-05, 2.812399, 14.001591], [-0.00012, 2.812314, 22.004186], [1.405619, 1.405575, 23.993059], [1.405319, 1.405575, 31.937403], [1.405019, 1.405575, 39.881747], [4.219026, 1.405708, 23.99341], [4.218726, 1.405708, 31.937754], [4.218426, 1.405708, 39.882098], [4.219233, 1.405942, 0.000188], [1.40556, 4.218824, 23.993034], [1.40526, 4.218824, 31.937378], [1.40496, 4.218824, 39.881722], [4.218967, 4.218957, 23.993385], [4.218667, 4.218957, 31.937729], [4.218367, 4.218957, 39.882073], [4.219174, 4.219191, 0.000163], [-0.000155, 5.624652, 25.978917], [-0.000455, 5.624652, 33.923261], [-0.000755, 5.624652, 41.867605], [2.812091, 2.812152, 25.979699], [2.811791, 2.812152, 33.924043], [2.811491, 2.812152, 41.868387], [1.406376, 1.406324, 27.965582], [1.406076, 1.406324, 35.909926], [1.405776, 1.406324, 43.85427], [4.217969, 1.406457, 27.965231], [4.217669, 1.406457, 35.909575], [4.217369, 1.406457, 43.853919], [1.406317, 4.218075, 27.965556], [1.406017, 4.218075, 35.9099], [1.405717, 4.218075, 43.854244], [4.21791, 4.218208, 27.965206], [4.21761, 4.218208, 35.90955], [4.21731, 4.218208, 43.853894], [-0.000259, 5.62488, 22.007527], [-0.000559, -0.00012, 29.951871], [-0.000859, -0.00012, 37.896215], [5.623841, -0.00012, 45.840559], [2.812195, 2.81238, 29.951089], [2.811895, 2.81238, 37.895433], [2.811595, 2.81238, 45.839777], [-0.000207, 5.624766, 23.993222], [-0.000507, 5.624766, 31.937566], [-0.000807, 5.624766, 39.88191], [2.812293, 2.812266, 23.993222], [2.811993, 2.812266, 31.937566], [2.811693, 2.812266, 39.88191], [2.8125, 2.8125, 0.0], [-0.000357, 5.624766, 27.965394], [-0.000657, 5.624766, 35.909738], [-0.000957, 5.624766, 43.854082], [2.812143, 2.812266, 27.965394], [2.811843, 2.812266, 35.909738], [2.811543, 2.812266, 43.854082], [2.812049, -0.000123, 25.979178], [2.811749, -0.000123, 33.923522], [2.811449, -0.000123, 41.867866], [-0.000113, 2.812377, 25.979438], [-0.000413, 2.812377, 33.923782], [-0.000713, 2.812377, 41.868126], [2.812537, 5.624655, 22.007266], [2.812237, 5.624655, 29.95161], [2.811937, 5.624655, 37.895954], [2.811637, 5.624655, 45.840298], [-0.000601, 2.812155, 29.95135], [5.624099, 2.812155, 37.895694], [5.623799, 2.812155, 45.840038]]}, "structure_after_relaxing_A": {"symbols": ["O", "O", "O", "O", "O", "O", "O", "O", "O", "O", "O", "O", "O", "O", "O", "O", "O", "O", "O", "O", "O", "O", "O", "O", "O", "O", "O", "O", "O", "O", "O", "O", "O", "Ta", "Ta", "Ta", "Nb", "Nb", "Nb", "Nb", "Nb", "Nb", "Nb", "Nb", "K", "K", "K", "K", "K", "K", "K", "K", "K", "K", "K", "O", "O", "O", "O", "O", "O", "O", "O", "O", "O", "O", "O", "O", "O", "O", "O", "O", "O", "O", "O", "O", "O", "O", "O", "O", "O", "O", "O", "O", "O", "O", "O", "O", "O", "O", "O", "O", "O", "O", "Ta", "Ta", "Ta", "Sb", "Sb", "Sb", "Sb", "Sb", "Sb", "Sb", "Ta", "Ta", "Ta", "K", "K", "K", "K", "K", "K", "K", "K", "K", "K", "K", "K", "K"], "cell": [[5.625, 0.0, 0.0], [0.0, 5.625, 0.0], [-0.001107, -0.000234, 47.826254]], "positions": [[1.403741, 1.404475, 47.841435], [1.405378, 1.405368, 8.002586], [1.40694, 1.406302, 16.004691], [4.219506, 1.405339, 8.0026], [4.218377, 1.406845, 16.003984], [1.403761, 4.220086, 47.841439], [1.405398, 4.219491, 8.00259], [1.40696, 4.218387, 16.004695], [4.219525, 4.219462, 8.002604], [4.218396, 4.217786, 16.003988], [0.000211, 5.624957, 2.002355], [-6.7e-05, 5.624872, 10.001044], [-0.000738, 5.624787, 17.994866], [2.812969, 2.812444, 2.001393], [2.812404, 2.812359, 10.003685], [2.812792, 2.812274, 18.014652], [1.405792, 1.405486, 4.007136], [1.405906, 1.405882, 12.003887], [1.404371, 1.405185, 19.996293], [4.219608, 1.405611, 4.00732], [4.218953, 1.405839, 12.003886], [4.21896, 1.404665, 19.996615], [1.405788, 4.219472, 4.007148], [1.405902, 4.218906, 12.003899], [1.404367, 4.219433, 19.996305], [4.219605, 4.219261, 4.007332], [4.21895, 4.218863, 12.003898], [4.218957, 4.219867, 19.996627], [0.000234, 5.624958, 6.009062], [-7.8e-05, 5.624873, 14.006741], [2.812283, 2.812471, 5.992811], [2.812452, 2.812386, 14.0041], [2.811053, 2.812301, 22.00139], [0.000181, -0.0, 0.006888], [-4.8e-05, 5.624915, 8.002595], [0.000252, 5.62483, 16.00982], [2.812452, 2.812415, 8.002595], [2.812764, 2.81233, 16.000426], [0.000244, 5.624958, 4.000433], [-7.2e-05, 5.624873, 12.003893], [-0.000789, 5.624788, 20.007769], [2.812682, 2.812458, 4.001231], [2.812428, 2.812373, 12.003893], [2.811823, 2.812288, 19.999438], [2.812447, 5.624938, 2.01289], [2.812423, 5.624853, 10.006167], [2.812367, 5.624768, 18.007648], [0.000382, 2.812431, 2.012879], [-7.2e-05, 2.812346, 10.006194], [-0.000779, 2.812261, 18.00729], [2.81239, -2.3e-05, 5.998339], [2.812433, 5.624892, 14.001618], [0.000528, 2.812484, 5.998331], [-7.2e-05, 2.812399, 14.001591], [-0.000768, 2.812314, 21.98962], [1.403957, 1.404434, 23.986592], [1.405319, 1.405575, 31.937403], [1.405026, 1.405498, 39.883575], [4.219864, 1.40433, 23.985806], [4.218726, 1.405708, 31.937754], [4.218367, 1.405729, 39.88353], [4.220408, 1.404873, 0.014706], [1.403898, 4.219965, 23.986567], [1.40526, 4.218824, 31.937378], [1.404967, 4.218901, 39.88355], [4.219805, 4.220335, 23.985781], [4.218667, 4.218957, 31.937729], [4.218308, 4.218936, 39.883505], [4.220349, 4.22026, 0.014681], [-0.00045, 5.624652, 25.984795], [-0.000455, 5.624652, 33.923261], [-0.001151, 5.624652, 41.870413], [2.812869, 2.812152, 25.974616], [2.811791, 2.812152, 33.924043], [2.811607, 2.812152, 41.871898], [1.40717, 1.406768, 27.965588], [1.406076, 1.406324, 35.909926], [1.406024, 1.407015, 43.85828], [4.21778, 1.407138, 27.966052], [4.217669, 1.406457, 35.909575], [4.216546, 1.406959, 43.858559], [1.407111, 4.217631, 27.965562], [1.406017, 4.218075, 35.9099], [1.405965, 4.217384, 43.858254], [4.217721, 4.217527, 27.966027], [4.21761, 4.218208, 35.90955], [4.216487, 4.217706, 43.858534], [-0.000873, 5.62488, 22.000329], [-0.000116, -0.00012, 29.952046], [-0.000859, -0.00012, 37.896215], [5.624081, -0.00012, 45.841437], [2.811864, 2.81238, 29.950865], [2.811895, 2.81238, 37.895433], [2.810888, 2.81238, 45.850738], [-0.000555, 5.624766, 23.996036], [-0.000507, 5.624766, 31.937566], [-0.00085, 5.624766, 39.883435], [2.811861, 2.812266, 23.987323], [2.811993, 2.812266, 31.937566], [2.811631, 2.812266, 39.883808], [2.8127, 2.8125, 0.012586], [-8e-06, 5.624766, 27.96678], [-0.000657, 5.624766, 35.909738], [-0.001237, 5.624766, 43.857977], [2.812502, 2.812266, 27.965068], [2.811843, 2.812266, 35.909738], [2.811223, 2.812266, 43.858906], [2.811676, -0.000123, 25.978761], [2.811749, -0.000123, 33.923522], [2.811399, -0.000123, 41.871428], [-0.000579, 2.812377, 25.978537], [-0.000413, 2.812377, 33.923782], [-0.001016, 2.812377, 41.871412], [2.812256, 5.624655, 21.990036], [2.812105, 5.624655, 29.951378], [2.811937, 5.624655, 37.895954], [2.811529, 5.624655, 45.847203], [5.8e-05, 2.812155, 29.951222], [5.624099, 2.812155, 37.895694], [5.624062, 2.812155, 45.847188]]}}, "run_times": ["r²SCAN relaxation of a strained layer in the DFT code, 4 runs (20 atoms): 22 to 63 s each on 16 vCPUs (AMD EPYC, Intel Xeon).", "r²SCAN bands and permittivity of a strained layer in the DFT code (20 atoms): 228 s on 16 vCPUs (AMD EPYC).", "r²SCAN, HSE06, dielectric-dependent hybrid and spin–orbit levels of a strained layer in the DFT code, 2 runs (20 atoms): 120 to 121 s each on 16 vCPUs (AMD EPYC, Intel Xeon).", "r²SCAN bands and permittivity of a strained layer in the DFT code (20 atoms): 160 s on 16 vCPUs (Intel Xeon).", "r²SCAN relaxation of the superlattice (120 atoms): 222 s on 16 vCPUs (AMD EPYC)."]}